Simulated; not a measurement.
{"material": "amorphous SiO₂/largely crystalline HfO₂ with an oxide layer of 75% Rb and 25% Ge", "family": "dipole layers between amorphous silica and largely crystalline hafnia", "design": {"dopant": "Rb", "codopant": "Ge", "share": 25}, "added_cations_1e14_per_cm2": {"Ge": 1.81, "Rb": 5.44}, "method": "Learned potentials made this structure. NEP89 quenched the two films, and PET-MAD relaxed them, and then, with every mass set to 25 u, melted the middle of the stack at 5000 K, held it at 3200 K for 4.5 ps, cooled it to 1400 K in 9 ps and then to 100 K, and relaxed it. r²SCAN at 500 eV (PAW, Γ point, dipole correction) then relaxed it for up to 12 steps, towards 0.12 eV/Å. Atoms tagged 0 stayed where the potentials put them, and those tagged 2 moved as one body. The undoped stacks' and crystalline oxides' values were calculated beforehand in the DFT code, with the same PAW files. A threshold shift is the vacuum step of a blank, which is the same stack with a layer of HfO₂, less this stack's.", "check_against_measurements": "This method missed its check: for six elements, differences between mean shifts were 0.32 V off, where 0.25 was allowed and predicting no change gives 0.44. That supports a large change's direction, and not its size. The other quantities are unchecked. No measured shift was compared for Ge. No measured shift was compared for Rb.", "limits": "There is no silicon channel, gate metal or fixed charge, and the layer was put at the interface by hand. The potentials have no explicit long-range electrostatics. PET-MAD's energies favour large dipoles more than r²SCAN's do, so it probably exaggerates differences between layers. The slab's free faces can set its gap. The melt's height is fixed by an assumed volume for each oxide, which the added thickness mostly repeats.", "note": "This is one small glass. Its step scatters from glass to glass by 0.6 to 1.2 V, depending on the layer, so only the mean of many is a prediction. A state's shares are as the DFT code divides it among the atoms, and another division would give other shares.", "zero_of_the_shifts": "The blank only adds HfO₂ to HfO₂, which should shift nothing, yet its vacuum step lies 0.26 ± 0.05 V from that of the stack with no layer, for an unknown cause. So the zero of these shifts is unsure by about that much, and those from the blank were mostly more negative than the measured ones.", "threshold_shift_of_all_cells_V": {"mean": -1.638, "standard_error": 0.102, "cells": 123, "mean_from_the_stack_with_no_layer": -1.373}, "r2SCAN": {"vacuum_step_hafnia_less_silica_eV": 1.713, "slab_gap_eV": 2.19, "highest_filled_state_shares": {"O": 0.95, "Si": 0.0, "Hf": 0.05, "Ge": 0.0, "Rb": 0.0}, "lowest_empty_state_shares": {"O": 0.65, "Si": 0.26, "Hf": 0.0, "Ge": 0.0, "Rb": 0.09}, "threshold_shift_V": -2.461, "largest_force_left_eV_per_angstrom": 0.483, "dopants": {"Ge": {"effective_coordination_number": 4.13, "oxygen_bond_angstrom": 1.798, "share_of_its_oxygens_on_Si": 0.0, "share_of_its_oxygens_on_Hf": 1.0}, "Rb": {"effective_coordination_number": 4.66, "oxygen_bond_angstrom": 2.902, "share_of_its_oxygens_on_Si": 0.46, "share_of_its_oxygens_on_Hf": 0.67}}, "Si_O_Si_bridges": 45, "oxygens_on_one_Si": 6, "O_O_bonds": 0}, "structure_from_the_learned_potentials": {"cell_angstrom": [10.5, 10.5, 29.0], "elements": "O Si Si O Si Si O O O O O O O O Si Si O Si O O Si O Si O O O O O O O O O Si Si Si Si O Si O O O O O O O O O Si Si Si O O Si O Si Si Si O O Si O Si O O O O O O O O Si O O O O Hf O Hf Hf O O Hf O O Hf O O O O O O O O O Hf O O O O Hf Hf O Hf Hf Hf O O Hf O Hf O O Hf Hf Hf O Hf O Hf Hf O Hf O O O O O O O O O O O O Hf O O Hf O O Hf Hf O O Ge Ge Rb Rb O Rb O Rb O Rb O Rb O O O", "tags": "001111010100100111101010100001111000001110011111100001000101111000001001212112212111211222221112121212211222212222211212111111122121111222211212111111111111111", "positions_angstrom": [[3.792, 8.636, 7.493], [7.759, 6.128, 5.76], [9.706, 1.343, 9.378], [5.497, 9.245, 12.103], [10.476, 8.811, 8.777], [2.216, 9.363, 10.826], [2.529, 9.743, 5.564], [4.3, 5.115, 9.719], [0.84, 8.974, 7.367], [9.642, 7.378, 8.85], [9.82, 1.981, 7.895], [0.315, 0.647, 5.876], [1.004, 8.634, 10.025], [5.934, 2.507, 5.469], [5.158, 8.145, 8.234], [5.827, 0.384, 11.806], [8.605, 2.318, 10.177], [3.202, 1.08, 8.909], [4.409, 1.205, 11.957], [5.305, 6.587, 7.852], [0.848, 1.258, 12.012], [7.894, 6.068, 7.371], [5.158, 4.985, 11.139], [7.062, 10.428, 5.424], [1.031, 4.625, 17.864], [6.581, 5.103, 5.312], [7.075, 1.338, 7.622], [5.059, 8.904, 5.186], [7.426, 7.683, 5.351], [5.213, 8.27, 9.803], [3.144, 8.183, 11.459], [6.221, 0.516, 10.166], [7.636, 3.658, 10.049], [0.003, 4.905, 5.899], [1.467, 10.311, 6.649], [2.9, 5.617, 5.693], [6.392, 8.9, 7.492], [5.436, 4.038, 5.777], [4.223, 3.876, 11.889], [5.142, 6.5, 11.763], [6.343, 3.033, 9.328], [0.161, 3.307, 5.746], [8.515, 2.015, 5.573], [6.758, 4.52, 11.174], [1.602, 10.266, 12.004], [0.491, 1.485, 10.359], [3.109, 2.365, 9.933], [1.084, 5.401, 16.385], [6.082, 1.492, 8.873], [7.073, 1.446, 6.003], [10.377, 5.223, 7.498], [4.625, 1.343, 8.201], [3.629, 8.592, 5.857], [8.696, 4.825, 9.512], [6.535, 8.962, 5.853], [9.963, 1.967, 6.275], [4.356, 5.309, 8.117], [2.033, 2.391, 12.257], [9.2, 5.596, 5.178], [3.49, 2.448, 11.553], [3.123, 10.242, 9.819], [4.763, 8.032, 11.327], [9.559, 10.172, 9.136], [1.372, 5.433, 5.225], [4.016, 4.548, 5.106], [2.956, 5.472, 7.318], [5.168, 4.098, 7.392], [2.117, 0.875, 7.722], [10.127, 1.24, 12.957], [3.246, 7.139, 5.285], [9.157, 5.873, 8.351], [6.94, 0.826, 12.791], [4.272, 7.462, 23.894], [6.366, 6.854, 19.233], [0.774, 10.276, 23.849], [7.811, 8.212, 18.353], [2.342, 1.646, 19.26], [0.774, 3.656, 22.359], [4.274, 8.908, 22.372], [7.651, 4.03, 20.17], [6.026, 5.071, 21.878], [2.457, 4.565, 19.632], [1.055, 6.211, 19.854], [4.365, 9.374, 20.19], [4.273, 3.656, 22.361], [3.977, 2.335, 15.93], [2.567, 5.253, 15.71], [6.026, 10.321, 21.888], [0.773, 5.022, 23.834], [7.771, 10.276, 23.849], [7.776, 5.023, 23.834], [2.524, 5.07, 21.878], [3.92, 6.048, 19.443], [0.76, 9.387, 20.123], [4.195, 4.228, 16.245], [7.771, 2.218, 23.89], [8.975, 4.099, 18.148], [7.771, 7.463, 23.893], [5.903, 1.796, 18.68], [6.023, 6.318, 23.464], [10.283, 2.998, 17.005], [4.272, 2.216, 23.892], [0.774, 8.91, 22.375], [0.619, 7.702, 18.619], [6.248, 0.105, 19.673], [2.524, 2.541, 22.077], [9.524, 7.795, 22.083], [7.774, 8.909, 22.373], [9.522, 10.322, 21.893], [5.805, 4.966, 19.722], [6.023, 7.795, 22.081], [2.523, 10.322, 21.89], [9.523, 6.317, 23.464], [9.522, 1.074, 23.473], [2.523, 6.318, 23.464], [9.727, 9.092, 18.099], [7.841, 2.366, 18.547], [0.774, 2.218, 23.889], [9.405, 0.044, 19.684], [6.023, 1.071, 23.471], [9.196, 6.821, 19.066], [9.719, 5.02, 19.739], [9.9, 1.698, 18.73], [3.444, 0.144, 17.635], [7.845, 0.085, 18.216], [5.939, 9.144, 18.167], [7.855, 1.277, 20.336], [9.522, 2.543, 22.079], [4.278, 10.274, 23.846], [8.517, 2.209, 16.494], [4.274, 5.022, 23.835], [5.921, 4.67, 17.635], [0.721, 3.732, 20.315], [5.787, 5.056, 15.132], [4.507, 7.786, 18.643], [9.524, 5.07, 21.877], [6.022, 2.542, 22.078], [7.772, 3.657, 22.36], [2.524, 7.796, 22.082], [4.285, 3.762, 20.33], [2.598, 10.24, 19.581], [2.523, 1.073, 23.472], [7.807, 9.104, 20.258], [0.774, 7.462, 23.893], [2.906, 1.836, 17.474], [6.252, 6.084, 16.491], [2.823, 8.479, 15.5], [9.807, 10.35, 15.709], [10.488, 4.506, 15.587], [8.767, 9.508, 12.068], [4.736, 6.996, 16.775], [1.282, 4.543, 10.115], [7.585, 7.164, 16.569], [8.113, 3.351, 14.027], [0.779, 6.974, 16.694], [5.952, 0.475, 15.988], [3.326, 3.612, 17.961], [1.343, 1.82, 16.61], [2.544, 8.405, 18.434]]}, "structure_after_r2SCAN": {"cell_angstrom": [10.5, 10.5, 29.0], "elements": "O Si Si O Si Si O O O O O O O O Si Si O Si O O Si O Si O O O O O O O O O Si Si Si Si O Si O O O O O O O O O Si Si Si O O Si O Si Si Si O O Si O Si O O O O O O O O Si O O O O Hf O Hf Hf O O Hf O O Hf O O O O O O O O O Hf O O O O Hf Hf O Hf Hf Hf O O Hf O Hf O O Hf Hf Hf O Hf O Hf Hf O Hf O O O O O O O O O O O O Hf O O Hf O O Hf Hf O O Ge Ge Rb Rb O Rb O Rb O Rb O Rb O O O", "tags": "001111010100100111101010100001111000001110011111100001000101111000001001212112212111211222221112121212211222212222211212111111122121111222211212111111111111111", "positions_angstrom": [[3.792, 8.636, 7.493], [7.759, 6.128, 5.76], [9.696, 1.332, 9.369], [5.524, 9.28, 12.103], [10.466, 8.815, 8.786], [2.196, 9.424, 10.839], [2.529, 9.743, 5.564], [4.34, 5.12, 9.71], [0.84, 8.974, 7.367], [9.633, 7.388, 8.831], [9.82, 1.981, 7.895], [0.315, 0.647, 5.876], [1.01, 8.662, 10.033], [5.934, 2.507, 5.469], [5.158, 8.145, 8.234], [5.875, 0.409, 11.767], [8.602, 2.319, 10.162], [3.198, 1.1, 8.908], [4.44, 1.22, 11.965], [5.305, 6.587, 7.852], [0.833, 1.325, 11.945], [7.894, 6.068, 7.371], [5.16, 4.995, 11.119], [7.062, 10.428, 5.424], [2.135, 5.916, 17.366], [6.581, 5.103, 5.312], [7.075, 1.338, 7.622], [5.059, 8.904, 5.186], [7.426, 7.683, 5.351], [5.209, 8.267, 9.805], [3.154, 8.261, 11.485], [6.222, 0.514, 10.139], [7.641, 3.66, 10.031], [0.003, 4.905, 5.899], [1.467, 10.311, 6.649], [2.9, 5.617, 5.693], [6.392, 8.9, 7.492], [5.436, 4.038, 5.777], [4.228, 3.9, 11.888], [5.081, 6.508, 11.77], [6.337, 3.034, 9.33], [0.161, 3.307, 5.746], [8.515, 2.015, 5.573], [6.756, 4.53, 11.166], [1.568, 10.314, 12.033], [0.506, 1.437, 10.316], [3.152, 2.369, 9.927], [2.151, 6.727, 15.933], [6.078, 1.501, 8.866], [7.073, 1.446, 6.003], [10.377, 5.223, 7.498], [4.625, 1.343, 8.201], [3.629, 8.592, 5.857], [8.652, 4.84, 9.496], [6.535, 8.962, 5.853], [9.963, 1.967, 6.275], [4.356, 5.309, 8.117], [2.066, 2.393, 12.261], [9.2, 5.596, 5.178], [3.512, 2.466, 11.526], [3.126, 10.269, 9.832], [4.779, 8.065, 11.339], [9.55, 10.176, 9.093], [1.372, 5.433, 5.225], [4.016, 4.548, 5.106], [2.956, 5.472, 7.318], [5.168, 4.098, 7.392], [2.117, 0.875, 7.722], [10.12, 1.467, 12.903], [3.246, 7.139, 5.285], [9.157, 5.873, 8.351], [6.965, 0.902, 12.756], [5.261, 8.823, 23.454], [7.349, 8.196, 18.78], [1.764, 11.637, 23.409], [8.804, 9.571, 17.95], [3.329, 3.024, 18.816], [1.763, 5.017, 21.919], [5.264, 10.269, 21.932], [8.638, 5.387, 19.706], [7.016, 6.432, 21.437], [3.459, 5.876, 19.18], [2.042, 7.536, 19.372], [5.344, 10.746, 19.754], [5.263, 5.016, 21.921], [5.117, 3.714, 15.347], [3.566, 6.541, 15.129], [7.015, 11.682, 21.447], [1.762, 6.382, 23.394], [8.761, 11.636, 23.408], [8.765, 6.383, 23.394], [3.514, 6.431, 21.438], [4.893, 7.379, 18.961], [1.755, 10.739, 19.698], [5.232, 5.554, 15.751], [8.761, 3.579, 23.45], [10.051, 5.414, 17.739], [8.761, 8.823, 23.453], [6.912, 3.154, 18.243], [7.012, 7.678, 23.024], [11.285, 4.333, 16.558], [5.261, 3.577, 23.452], [1.763, 10.27, 21.934], [1.634, 9.045, 18.183], [7.243, 1.466, 19.258], [3.514, 3.902, 21.637], [10.513, 9.156, 21.642], [8.763, 10.27, 21.933], [10.512, 11.682, 21.452], [6.797, 6.304, 19.291], [7.012, 9.156, 21.641], [3.512, 11.683, 21.45], [10.512, 7.677, 23.024], [10.511, 2.435, 23.033], [3.513, 7.678, 23.024], [10.719, 10.419, 17.686], [8.847, 3.697, 18.102], [1.763, 3.579, 23.449], [10.413, 1.391, 19.258], [7.012, 2.431, 23.031], [10.185, 8.157, 18.598], [10.695, 6.385, 19.339], [10.951, 2.982, 18.213], [4.471, 1.538, 17.18], [8.84, 1.427, 17.788], [6.927, 10.491, 17.78], [8.877, 2.637, 19.885], [10.512, 3.904, 21.638], [5.267, 11.635, 23.406], [9.516, 3.56, 16.047], [5.264, 6.382, 23.394], [6.933, 6.041, 17.174], [1.704, 5.089, 19.856], [6.805, 6.501, 14.664], [5.48, 9.144, 18.236], [10.514, 6.431, 21.437], [7.011, 3.903, 21.638], [8.762, 5.018, 21.92], [3.514, 9.157, 21.642], [5.278, 5.104, 19.875], [3.578, 11.622, 19.181], [3.513, 2.433, 23.032], [8.804, 10.458, 19.825], [1.763, 8.823, 23.453], [3.917, 3.207, 17.052], [7.218, 7.474, 16.081], [3.901, 10.09, 15.108], [11.143, 11.668, 15.418], [11.505, 5.889, 15.12], [8.673, 9.431, 13.328], [5.723, 8.418, 16.343], [1.881, 5.723, 12.554], [8.544, 8.589, 16.091], [8.374, 3.873, 13.647], [1.859, 8.295, 16.273], [6.871, 1.658, 15.679], [4.414, 4.927, 17.471], [2.417, 3.238, 16.097], [3.53, 9.818, 18.005]]}, "run_times": ["melt and quench of 2 cells with the learned potential PET-MAD, 64 runs (159 atoms): 2,054 to 6,371 s each on 4 vCPUs (AMD EPYC, Intel Xeon).", "r²SCAN relaxation, 125 runs (159 atoms): 105 to 773 s each on 16 vCPUs (AMD EPYC, Intel Xeon).", "HSE06 single point, 4 runs (159 atoms): 440 to 1,208 s each on 16 vCPUs (AMD EPYC, Intel Xeon)."]}